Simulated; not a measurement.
{"material": "amorphous SiO₂/largely crystalline HfO₂ with an oxide layer of 75% Eu and 25% Rb", "family": "dipole layers between amorphous silica and largely crystalline hafnia", "design": {"dopant": "Rb", "codopant": "Eu", "share": 75}, "added_cations_1e14_per_cm2": {"Eu": 5.44, "Rb": 1.81}, "method": "Learned potentials made this structure. NEP89 quenched the two films, and PET-MAD relaxed them, and then, with every mass set to 25 u, melted the middle of the stack at 5000 K, held it at 3200 K for 4.5 ps, cooled it to 1400 K in 9 ps and then to 100 K, and relaxed it. r²SCAN in VASP at 420 eV (PAW, Γ point, dipole correction) then relaxed it for up to 12 steps, towards 0.12 eV/Å. Atoms tagged 0 stayed where the potentials put them, and those tagged 2 moved as one body. A threshold shift is the vacuum step of a blank, which is the same stack with a layer of HfO₂, less this stack's. The learned potential is poor for open 4f shells, so it melted Y in place of Eu, and only the DFT relaxation tells the two apart. There Eu is trivalent, with its 4f electrons held in the core, so their levels are left out of the gap. Our DFT code has no PAW file of Eu, Gd or Yb with 4f in the core, so VASP calculated these cells. The undoped ones are our DFT code's.", "check_against_measurements": "This method missed its check: for six elements, differences between mean shifts were 0.32 V off, where 0.25 was allowed and predicting no change gives 0.44. That supports a large change's direction, and not its size. The other quantities are unchecked. No measured shift was compared for Eu. No measured shift was compared for Rb.", "limits": "There is no silicon channel, gate metal or fixed charge, and the layer was put at the interface by hand. The potentials have no explicit long-range electrostatics. PET-MAD's energies favour large dipoles more than r²SCAN's do, so it probably exaggerates differences between layers. The slab's free faces can set its gap. The melt's height is fixed by an assumed volume for each oxide, which the added thickness mostly repeats.", "note": "This is one small glass. Its step scatters from glass to glass by 0.6 to 1.2 V, depending on the layer, so only the mean of many is a prediction. A state's shares are of its weight inside VASP's PAW spheres, and another division would give other shares.", "zero_of_the_shifts": "The blank only adds HfO₂ to HfO₂, which should shift nothing, yet its vacuum step lies 0.26 ± 0.05 V from that of the stack with no layer, for an unknown cause. So the zero of these shifts is unsure by about that much, and those from the blank were mostly more negative than the measured ones.", "threshold_shift_of_all_cells_V": {"mean": -0.809, "standard_error": 0.083, "cells": 127, "mean_from_the_stack_with_no_layer": -0.547}, "r2SCAN": {"vacuum_step_hafnia_less_silica_eV": -0.301, "slab_gap_eV": 3.991, "highest_filled_state_shares": {"O": 0.92, "Si": 0.0, "Hf": 0.04, "Eu": 0.04, "Rb": 0.0}, "lowest_empty_state_shares": {"O": 0.53, "Si": 0.38, "Hf": 0.03, "Eu": 0.05, "Rb": 0.01}, "threshold_shift_V": -1.394, "largest_force_left_eV_per_angstrom": 0.881, "dopants": {"Eu": {"effective_coordination_number": 5.38, "oxygen_bond_angstrom": 2.323, "share_of_its_oxygens_on_Si": 0.48, "share_of_its_oxygens_on_Hf": 0.67}, "Rb": {"effective_coordination_number": 7.36, "oxygen_bond_angstrom": 2.954, "share_of_its_oxygens_on_Si": 0.87, "share_of_its_oxygens_on_Hf": 0.4}}, "Si_O_Si_bridges": 41, "oxygens_on_one_Si": 14, "O_O_bonds": 0}, "structure_from_the_learned_potentials": {"cell_angstrom": [10.5, 10.5, 29.0], "elements": "O O O O O Si Si O O O O O O O Si O O Si O O O Si Si Si Si O O Si O O O Si O Si O O O O O O O Si O O O Si O Si O O Si Si O O Si O Si O O Si Si O O O Si O Si O O Si O Si O O O O Hf Hf O Hf Hf O O O O O O O O Hf O O Hf Hf O Hf O Hf Hf O O O Hf O Hf Hf O Hf O Hf O O O O Hf O Hf Hf O Hf O Hf O Hf O O O O O O O O O O O O O O O Hf Hf Hf O O O Eu Eu Rb O Eu O Rb Eu O Eu O O Eu O O O O", "tags": "000100001100000111100001011101001111100100100110101111101101001110011110211212212211111222212122211111211222112122121222111211122212112221212112111111111111111111", "positions_angstrom": [[8.595, 2.858, 5.039], [7.49, 2.323, 7.349], [4.572, 2.184, 7.633], [4.898, 6.578, 10.214], [8.938, 7.068, 8.29], [7.246, 3.088, 5.94], [4.482, 1.883, 6.044], [7.182, 4.684, 6.222], [7.881, 2.794, 12.008], [4.059, 1.089, 9.662], [0.291, 10.341, 7.703], [3.583, 8.041, 5.587], [9.866, 8.601, 5.997], [5.073, 6.066, 6.151], [10.054, 2.414, 5.641], [9.66, 3.174, 13.879], [1.316, 5.628, 11.908], [4.957, 2.391, 9.144], [2.771, 4.513, 10.01], [5.875, 2.416, 5.36], [7.478, 7.368, 6.189], [3.532, 6.531, 6.191], [8.811, 2.454, 8.271], [5.658, 7.961, 10.714], [6.568, 6.095, 6.726], [8.55, 3.564, 9.423], [2.301, 9.871, 10.281], [3.281, 9.423, 14.398], [2.935, 6.519, 7.712], [4.999, 4.075, 9.016], [10.207, 0.818, 5.303], [3.209, 9.513, 6.174], [6.738, 4.836, 10.74], [1.717, 9.567, 11.789], [0.899, 0.305, 12.444], [3.882, 4.878, 12.462], [9.057, 1.142, 9.219], [2.65, 5.409, 5.377], [6.499, 6.269, 8.346], [6.308, 2.244, 10.062], [4.184, 0.282, 5.799], [2.167, 3.931, 5.918], [1.164, 6.28, 9.363], [8.343, 9.506, 7.816], [10.048, 2.59, 7.251], [8.767, 7.675, 9.806], [4.44, 8.255, 14.718], [9.527, 10.202, 8.713], [7.152, 4.298, 14.11], [0.786, 3.398, 5.215], [5.756, 5.41, 9.533], [2.491, 4.507, 11.677], [9.615, 9.12, 9.91], [4.857, 9.158, 9.94], [0.678, 6.685, 10.88], [2.064, 4.099, 7.553], [3.589, 9.986, 9.323], [2.918, 9.237, 12.828], [1.741, 9.798, 5.579], [8.061, 3.019, 13.657], [8.673, 8.107, 7.021], [3.147, 9.31, 7.777], [9.527, 6.675, 10.815], [5.699, 7.836, 12.294], [8.183, 8.271, 15.831], [3.262, 2.797, 5.514], [2.335, 5.307, 8.623], [7.247, 8.021, 10.233], [8.795, 6.761, 15.922], [7.425, 3.355, 10.589], [0.965, 8.146, 11.544], [0.245, 10.005, 6.113], [3.949, 2.709, 23.894], [5.347, 2.711, 20.29], [5.141, 6.294, 20.381], [1.507, 2.708, 23.955], [9.275, 1.17, 19.788], [2.656, 4.458, 23.529], [9.157, 7.957, 21.941], [8.682, 1.186, 16.221], [0.068, 6.207, 22.431], [9.197, 9.713, 23.891], [2.779, 5.848, 19.563], [0.322, 7.983, 18.061], [5.382, 5.823, 15.624], [5.236, 9.302, 20.258], [0.032, 2.831, 20.325], [9.197, 2.712, 23.893], [6.755, 2.71, 23.948], [2.655, 0.957, 23.528], [6.436, 0.96, 22.13], [10.3, 6.047, 20.292], [7.902, 4.459, 23.522], [4.542, 4.464, 19.647], [1.507, 9.706, 23.954], [0.07, 2.709, 22.425], [9.159, 0.966, 21.937], [0.856, 2.059, 13.706], [3.345, 0.833, 19.631], [6.804, 0.466, 16.893], [1.897, 3.093, 12.181], [2.595, 9.505, 19.8], [2.656, 7.956, 23.531], [2.22, 1.044, 17.962], [1.323, 4.38, 19.732], [5.318, 6.21, 22.421], [6.432, 4.46, 22.131], [7.903, 7.959, 23.523], [4.714, 3.455, 17.77], [6.36, 2.174, 18.43], [3.909, 0.96, 21.943], [10.467, 0.968, 15.263], [6.756, 6.21, 23.946], [3.949, 9.712, 23.9], [9.677, 7.995, 19.698], [3.907, 7.964, 21.944], [3.73, 7.842, 19.878], [7.906, 0.96, 23.52], [1.184, 0.959, 22.139], [0.071, 9.707, 22.424], [7.848, 8.13, 19.159], [8.302, 4.712, 19.811], [2.814, 3.067, 19.691], [5.318, 2.709, 22.422], [7.672, 2.884, 16.908], [9.042, 5.22, 18.106], [6.546, 4.795, 18.852], [1.182, 4.46, 22.143], [1.509, 6.207, 23.961], [3.952, 6.21, 23.897], [4.92, 0.666, 18.486], [6.757, 9.71, 23.949], [4.524, 8.032, 18.032], [10.209, 9.83, 20.271], [9.154, 4.465, 21.938], [3.905, 4.464, 21.941], [9.197, 6.209, 23.902], [6.718, 8.364, 16.658], [1.184, 7.954, 22.142], [6.386, 9.411, 18.541], [5.318, 9.71, 22.425], [4.055, 7.11, 16.316], [7.448, 0.45, 19.35], [6.434, 7.961, 22.132], [2.164, 9.158, 15.52], [0.826, 10.051, 16.995], [6.079, 9.981, 15.085], [4.476, 2.051, 12.657], [2.385, 6.201, 16.283], [0.289, 6.147, 16.909], [1.081, 4.247, 17.811], [8.617, 10.184, 12.282], [2.672, 2.943, 16.984], [7.607, 1.566, 14.345], [7.273, 5.019, 16.608], [2.204, 2.627, 14.945], [9.126, 9.492, 16.392], [5.532, 5.926, 13.369], [9.834, 1.107, 17.896], [4.147, 0.27, 14.577], [8.015, 2.809, 19.668], [7.693, 8.727, 14.353]]}, "structure_after_r2SCAN": {"cell_angstrom": [10.5, 10.5, 29.0], "elements": "O O O O O Si Si O O O O O O O Si O O Si O O O Si Si Si Si O O Si O O O Si O Si O O O O O O O Si O O O Si O Si O O Si Si O O Si O Si O O Si Si O O O Si O Si O O Si O Si O O O O Hf Hf O Hf Hf O O O O O O O O Hf O O Hf Hf O Hf O Hf Hf O O O Hf O Hf Hf O Hf O Hf O O O O Hf O Hf Hf O Hf O Hf O Hf O O O O O O O O O O O O O O O Hf Hf Hf O O O Eu Eu Rb O Eu O Rb Eu O Eu O O Eu O O O O", "tags": "000100001100000111100001011101001111100100100110101111101101001110011110211212212211111222212122211111211222112122121222111211122212112221212112111111111111111111", "positions_angstrom": [[8.595, 2.858, 5.039], [7.49, 2.323, 7.349], [4.572, 2.184, 7.633], [5.133, 6.66, 10.451], [8.938, 7.068, 8.29], [7.246, 3.088, 5.94], [4.482, 1.883, 6.044], [7.182, 4.684, 6.222], [8.092, 2.625, 11.853], [4.051, 1.099, 9.64], [0.291, 10.341, 7.703], [3.583, 8.041, 5.587], [9.866, 8.601, 5.997], [5.073, 6.066, 6.151], [10.054, 2.414, 5.641], [9.679, 2.685, 13.939], [1.274, 5.442, 11.875], [4.951, 2.428, 9.149], [2.782, 4.488, 9.972], [5.875, 2.416, 5.36], [7.478, 7.368, 6.189], [3.532, 6.531, 6.191], [8.811, 2.454, 8.271], [5.777, 8.196, 10.668], [6.568, 6.095, 6.726], [8.554, 3.596, 9.378], [2.52, 9.649, 10.235], [3.38, 8.796, 14.28], [2.935, 6.519, 7.712], [5.036, 4.129, 9.047], [10.207, 0.818, 5.303], [3.209, 9.513, 6.174], [6.803, 4.791, 10.79], [1.792, 9.351, 11.636], [0.917, 0.098, 12.142], [3.879, 4.706, 12.362], [9.047, 1.139, 9.205], [2.65, 5.409, 5.377], [6.499, 6.269, 8.346], [6.314, 2.248, 10.032], [4.184, 0.282, 5.799], [2.167, 3.931, 5.918], [1.095, 6.174, 9.306], [8.343, 9.506, 7.816], [10.048, 2.59, 7.251], [8.837, 7.658, 9.798], [4.46, 7.535, 14.281], [9.527, 10.202, 8.713], [7.109, 3.622, 14.07], [0.786, 3.398, 5.215], [5.821, 5.444, 9.609], [2.489, 4.333, 11.638], [9.675, 9.1, 9.886], [5.07, 9.196, 9.595], [0.659, 6.498, 10.843], [2.064, 4.099, 7.553], [3.7, 10.0, 9.235], [2.821, 8.954, 12.791], [1.741, 9.798, 5.579], [8.113, 2.503, 13.51], [8.673, 8.107, 7.021], [3.147, 9.31, 7.777], [9.514, 6.599, 10.809], [5.664, 8.524, 12.219], [8.101, 7.37, 15.35], [3.262, 2.797, 5.514], [2.335, 5.307, 8.623], [7.357, 8.013, 10.277], [8.757, 5.93, 15.593], [7.474, 3.297, 10.568], [1.0, 7.976, 11.392], [0.245, 10.005, 6.113], [3.939, 1.834, 23.481], [5.338, 1.811, 19.88], [5.117, 5.458, 19.993], [1.497, 1.833, 23.541], [9.231, 0.274, 19.426], [2.646, 3.582, 23.116], [9.146, 7.082, 21.527], [8.739, 0.529, 15.826], [0.058, 5.332, 22.017], [9.187, 8.838, 23.477], [2.785, 4.98, 19.155], [0.209, 7.154, 17.628], [5.33, 5.303, 15.241], [5.186, 8.494, 19.836], [0.028, 1.944, 19.935], [9.186, 1.837, 23.48], [6.745, 1.835, 23.534], [2.645, 0.082, 23.115], [6.426, 0.085, 21.716], [10.33, 5.186, 19.912], [7.892, 3.584, 23.108], [4.576, 3.616, 19.29], [1.497, 8.831, 23.54], [0.06, 1.834, 22.011], [9.149, 0.091, 21.523], [0.876, 1.654, 13.463], [3.428, -0.047, 19.239], [6.918, -0.235, 16.491], [1.846, 2.91, 12.065], [2.595, 8.646, 19.298], [2.646, 7.081, 23.117], [2.246, 0.262, 17.634], [1.338, 3.521, 19.397], [5.308, 5.335, 22.007], [6.422, 3.585, 21.717], [7.893, 7.084, 23.109], [4.855, 2.717, 17.367], [6.409, 1.333, 18.015], [3.898, 0.085, 21.529], [10.579, 0.333, 14.934], [6.746, 5.335, 23.533], [3.939, 8.837, 23.487], [9.607, 7.108, 19.286], [3.897, 7.088, 21.53], [3.736, 6.978, 19.47], [7.895, 0.085, 23.107], [1.174, 0.084, 21.725], [0.061, 8.832, 22.01], [7.804, 7.334, 18.73], [8.349, 3.803, 19.47], [2.858, 2.241, 19.266], [5.308, 1.834, 22.008], [7.753, 2.145, 16.576], [8.991, 4.5, 17.804], [6.572, 3.945, 18.642], [1.172, 3.585, 21.73], [1.499, 5.332, 23.548], [3.942, 5.335, 23.484], [4.936, -0.16, 18.006], [6.747, 8.835, 23.535], [4.513, 7.127, 17.624], [10.18, 8.929, 19.854], [9.144, 3.59, 21.524], [3.895, 3.588, 21.527], [9.187, 5.334, 23.488], [6.746, 7.693, 16.231], [1.174, 7.079, 21.728], [6.356, 8.625, 18.091], [5.308, 8.835, 22.011], [3.841, 6.382, 15.909], [7.404, -0.402, 18.989], [6.424, 7.086, 21.718], [2.386, 8.223, 15.402], [0.873, 9.233, 16.785], [6.234, 9.317, 14.476], [4.671, 2.048, 13.073], [2.405, 5.154, 15.997], [0.225, 5.218, 16.498], [0.95, 3.346, 17.525], [9.115, 9.183, 12.64], [2.724, 2.26, 16.69], [7.682, 0.929, 13.926], [7.108, 4.315, 16.327], [2.363, 1.911, 14.615], [9.001, 8.748, 15.459], [5.702, 5.939, 13.098], [9.744, 0.13, 17.524], [4.246, -0.406, 14.643], [8.037, 1.916, 19.251], [7.429, 7.364, 13.858]]}, "run_times": ["melt and quench of 2 cells with the learned potential PET-MAD, 64 runs (162 atoms): 2,958 to 5,435 s each on 4 vCPUs (AMD EPYC, Intel Xeon).", "r²SCAN relaxation in VASP, 127 runs (162 atoms): 1,085 to 6,194 s each on 16 vCPUs (AMD EPYC, Intel Xeon).", "HSE06 single point in VASP, 4 runs (162 atoms): 1,265 to 1,934 s each on 16 vCPUs (AMD EPYC, Intel Xeon)."]}